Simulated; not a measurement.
{"formula": "Mo2O3(PO4)2", "space_group": "P2_1/m", "property": "refractive index and optical absorption", "method": {"name": "r²SCAN by independent particles, moved to HSE06's gap, without excitons, local fields, phonons or spin–orbit coupling", "program": "dft", "known_error": "In our tests on 54 crystals with direct gaps over 1.2 eV, it missed the refractive index measured below the gap by 3% on average, while Abbe numbers were about a quarter too high, and absorption near the edge was often only half the measured."}, "notes": ["The onsets share the error of HSE06's gap. In our tests on 25 oxides of early transition metals to which it gave 2 to 4 eV, HSE06 missed the measured gap, mostly an edge of absorption, by 0.4 eV on average, and was usually too wide.", "Coordinates of k are in the reciprocal axes of the conventional cell.", "The remaining notes are on the crystal's structure and ground state.", "The gap in r²SCAN is typically 20 to 30% too narrow, by our tests."], "caution": "The crystal's structure or ground state is in some doubt; see the notes after the results.", "values": {"refractive_index_at_long_wavelengths": 1.95, "electronic_permittivity": 3.82, "refractive_index_at_589_nm": 2.03, "refractive_index_at_589_nm_by_polarisation": {"along b": 1.98, "at 14° from a": 2.04, "at 29° from c": 2.08}, "birefringence_at_long_wavelengths": 0.109, "birefringence_at_589_nm": 0.099, "abbe_number": 15, "onset_of_direct_absorption_at_1_per_μm_eV": 3.18, "onset_above_band_gap_eV": 0.04, "onset_of_direct_absorption_at_10_per_μm_eV": 3.81, "direct_absorption_at_589_nm_per_μm": 0, "efficiency_of_an_ideal_solar_cell_0.5_μm_thick_by_direct_absorption_percent": 2.4}, "structure": {"cell": {"a": 7.539, "b": 6.349, "c": 9.037, "beta": 105.06}, "sites": [["Mo", "2e", 0.1036, 0.25, 0.214], ["Mo", "2e", 0.3256, 0.25, 0.6495], ["P", "2e", 0.5658, 0.25, 0.3822], ["P", "2e", 0.9913, 0.25, 0.8317], ["O", "2e", 0.1003, 0.25, 0.7046], ["O", "2e", 0.1277, 0.25, 0.9862], ["O", "2e", 0.145, 0.25, 0.4134], ["O", "2e", 0.3998, 0.25, 0.2492], ["O", "2e", 0.4697, 0.25, 0.8224], ["O", "2e", 0.5187, 0.25, 0.5393], ["O", "2e", 0.8733, 0.25, 0.1551], ["O", "4f", 0.1347, 0.5578, 0.1989], ["O", "4f", 0.3107, 0.5545, 0.6172]], "relaxed_in": "r²SCAN", "starting_structure": "a calculated one from the Materials Project"}, "ground_state": {"method": "r²SCAN", "program": "dft", "energy_above_hull_meV_per_atom": 7, "magnetic_order": "none"}, "notes_on_the_results": {"notes": ["Every transition is moved up by 1.06 eV, which makes the least direct gap 3.15 eV, as in HSE06. That is also its band gap, to within 0.02 eV.", "The transition across r²SCAN's least direct gap, at the zone-boundary point k = (0, 0, 0.5), is weak: its Kane energy 2|p|²/m is 0.10 eV, as a mean over polarisations. The first transition at that point whose mean Kane energy is 1 eV or more lies 1.79 eV higher.", "Some polarisation reaches 1 per μm at 3.15 eV, and at 3.60 eV all of them do, a spread of 0.45 eV. The first polarisation lies at 22° from c and the last at 28° from c, 51° apart. In between, the strongest absorption falls back to 1.1 per μm, at 3.50 eV.", "Up to 10 eV, the mean ε₂, smoothed by 0.1 eV, has peaks of 5.1 at 5.0 eV, 4.6 at 6.2 eV, 2.2 at 8.1 eV and 2.7 at 9.4 eV.", "Sunlight (AM1.5G) offers 1.2 mA/cm² above the band gap of 3.14 eV, of which a film 500 nm thick on a mirror, with no reflection at its front, absorbs 0.9. With only the radiative loss of a perfect absorber with that gap, a film's efficiency would be 2.4%.", "The remaining notes are on the crystal's structure and ground state.", "The crystal's relaxation began in space group P-1 with 30 atoms in the primitive cell, and ended within 0.03 Å of the higher symmetry of space group P2_1/m.", "The crystal lies 7 meV per atom above another structure of this formula, one built by analogy with a form of W₂P₂O₁₁, in space group Pnma."]}, "run_times": {"this_property": ["HSE06 single point with band energies (30 atoms, 24 k-points, bands at 6 k-points): 71 s on 16 vCPUs (Intel Xeon).", "r²SCAN single point with independent-particle optics (30 atoms, 48 k-points, 214 bands, k·p interpolation between the k-points): 92 s on 16 vCPUs (Intel Xeon).", "r²SCAN single point with independent-particle optics (30 atoms, 48 k-points, 1 k-point for the optics, 63 empty bands): 17 s on 16 vCPUs (AMD EPYC).", "Together these used 48 vCPU-minutes."]}}